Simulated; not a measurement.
{"formula": "Ag3P11", "space_group": "Cm", "property": "band gap", "method": {"name": "HSE06, without phonons or spin–orbit coupling, but for the values that name the coupling", "program": "dft", "known_error": "In our tests on 80 compounds of Cu or Ag, HSE06 missed the measured gap by 0.35 eV on average, and was usually too narrow."}, "notes": ["HSE06's band edges were sought on its k-mesh, at points where the ground state's bands lie at or near their edges, and where its own levels pointed to a narrower gap. So a place that symmetry doesn't fix is usually taken from those bands, and is only rough.", "Coordinates of k are in the reciprocal axes of the conventional cell."], "values": {"band_gap_eV": 1.44, "gap_type": "indirect", "valence_top_at": "Γ", "conduction_bottom_at": "near k = (0.36, 0.32, −0.36)", "least_direct_gap_eV": 1.86, "least_direct_gap_at": "Γ", "band_gap_with_spin_orbit_eV": 1.44}, "structure": {"cell": {"a": 13.048, "b": 7.585, "c": 6.637, "beta": 118.92}, "sites": [["Ag", "2a", 0, 0, 0], ["Ag", "2a", 0.2929, 0, 0.027], ["Ag", "2a", 0.5896, 0, 0.7993], ["P", "2a", 0.0839, 0, 0.7258], ["P", "2a", 0.4926, 0, 0.0499], ["P", "2a", 0.811, 0, 0.0413], ["P", "4b", 0.0217, 0.2443, 0.5283], ["P", "4b", 0.081, 0.2711, 0.2634], ["P", "4b", 0.2635, 0.3506, 0.4993], ["P", "4b", 0.334, 0.2774, 0.2689]], "relaxed_in": "r²SCAN", "starting_structure": "a measured one from the Crystallography Open Database"}, "ground_state": {"method": "r²SCAN", "program": "dft", "energy_above_hull_meV_per_atom": 0, "band_gap_eV": 0.96, "magnetic_order": "none"}, "notes_on_the_results": {"notes": ["Spin–orbit coupling doesn't change the gap in r²SCAN on this structure, and so is taken not to change HSE06's."]}, "run_times": {"this_property": ["HSE06 single point with band energies (14 atoms, 48 k-points, bands at 2 k-points): 2.8 min on 16 vCPUs (AMD EPYC).", "r²SCAN+SOC single point with band energies (14 atoms, 48 k-points, with a search for the band edges): 8.4 min on 16 vCPUs (AMD EPYC).", "Together these used 3.0 vCPU-hours.", "Of these, the runs added for a study of the band edges with spin–orbit coupling used 2.2 vCPU-hours."]}}